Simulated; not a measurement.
{"formula": "ScMg2Au2Zn2", "space_group": "R-3m", "property": "plasma frequency and Fermi velocity", "method": {"name": "r²SCAN", "program": "The DFT code and BoltzTraP2 26.3.1", "known_error": "In our tests on 28 metals, its plasma frequencies missed the measured ones by 13% in the median and were mostly too high, most of all in the magnets Fe and FeSn, at 1.7 and 2.6 times the measured."}, "notes": ["BoltzTraP2 interpolated the bands from 169 irreducible k-points. The sums over the Fermi surface are at 300 K, without spin–orbit coupling. The plasma frequency is Drude's, unscreened. All electrons are taken to have one mean free path λ, which isn't calculated. Correlations that make electrons heavier are left out."], "structure": {"cell": {"a": 4.491, "c": 21.793}, "sites": [["Sc", "3a", 0, 0, 0], ["Mg", "6c", 0, 0, 0.1327], ["Au", "6c", 0, 0, 0.26], ["Zn", "6c", 0, 0, 0.3966]], "relaxed_in": "r²SCAN", "starting_structure": "a calculated one from the Alexandria database"}, "values": {"plasma_frequency_eV": 4.59, "rms_fermi_velocity_1e5_m_per_s": 6.06, "resistivity_times_mean_free_path_1e-16_ohm_m2": 15.0, "lowest_plasma_frequency_eV": 2.75, "highest_plasma_frequency_eV": 5.27, "resistivity_times_mean_free_path_along_best_axis_1e-16_ohm_m2": 11.5, "resistivity_times_mean_free_path_along_worst_axis_1e-16_ohm_m2": 37.9}, "ground_state": {"method": "r²SCAN", "program": "dft", "energy_above_hull_meV_per_atom": 34, "magnetic_order": "none"}, "notes_on_the_results": {"notes": ["The plasma frequency is 5.27 eV in the ab plane and 2.75 along c, with a root mean square of 4.59. On their own k-mesh, these sums have 0.40 states per eV and atom at the Fermi level.", "The resistivity times λ is 11.5 × 10⁻¹⁶ Ω m² in the ab plane and 37.9 along c, with a harmonic mean of 15.0."]}, "run_times": {"this_property": ["r²SCAN single point with band energies, 2 runs (7 atoms, 392 k-points): 10 s (bands at 88 k-points) and 19 s (bands at 169 k-points) on 4 vCPUs (AMD EPYC).", "r²SCAN single point with band energies (7 atoms, 392 k-points, bands at 320 k-points): 11 s on 16 vCPUs (AMD EPYC).", "BoltzTraP2, band interpolation and Boltzmann transport, 2 runs (7 atoms, 5 bands): 7 s (88 irreducible k-points) and 7 s (169 irreducible k-points) on 4 vCPUs (AMD EPYC).", "Together these used 5.8 vCPU-minutes."]}}